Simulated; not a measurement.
{"material": "amorphous Al₃₁Hf₂₈Ta₂₄Y₁₇ oxide", "family": "amorphous high-κ oxides", "design": {"base": "Hf", "second": "Y", "second_percent": 17, "third": "Ta", "third_percent": 24, "fourth": "Al", "fourth_percent": 31, "nitrogen": 0}, "nominal_atomic_percent": {"Al": 10.76, "Hf": 9.72, "O": 65.28, "Ta": 8.33, "Y": 5.9}, "method": "One cell of this glass, which learned potentials quenched from the melt and DFT then relaxed. One cell's values scatter about the glass's. Springs kept the hot anions from pairing. So fast a quench leaves more disorder than a real glass has, and the composition may really crystallise or unmix. VASP then calculated the cells in r²SCAN+rVV10 at one k-point, without spin. A cell counts as relaxed if no force is over 0.15 eV/Å. A learned potential proposes how the ions follow a strain or a field, and directions in which it slides are pinned. That can leave one cell's modulus a fifth too high. The moduli are Voigt's averages, an upper bound. Neighbours are counted within 1.32 times the cation's usual distance to its three nearest anions, and their means are over the cations. The mean bond length averages each kind of bond's median. The formation energy is from the elements' crystals and molecules, whose runs had their own cutoff and k-meshes, with no correction. The electrons' responses are plain r²SCAN's. The spectrum is of independent electrons on a finer mesh, with the empty bands raised by HSE06's shift. Tauc's line is fitted where α is 30,000 to 200,000 per cm, and no gap is given where it ends well below the cells' lowest transitions. The index is at 633 nm, from ε∞ in a finite field, with that spectrum's dispersion.", "check_against_measurements": {"summary": "Against measurements on dense films and bulk glasses of oxides and oxynitrides, this method's mean error, and its root-mean-square error in a change, were: density 1% low and 5% (45 cases); Young's modulus 18% low and 21% (29 cases); index 1% high and 3% (34 cases); dielectric constant κ 3% low and 37% (76 cases); Tauc gap 13% low and 23% (31 cases, and 1 with no value). Over amorphous materials of all sorts, they were 1% high and 2% for 50 bond lengths, and 1% high and 13% for 53 coordination numbers. No formation energy or thermal conductivity was compared.", "properties": {"density": {"bar": "met", "least_change_taken_as_resolved": "12%"}, "Young's modulus": {"bar": "missed, with an error in a change of 21% (23% among films), against a bar of 11% and 64% for predicting no change", "least_change_taken_as_resolved": "26%"}, "refractive index": {"bar": "missed, with an error in a change of 4.1% among films, against a bar of 3.5% and 19% for predicting no change", "least_change_taken_as_resolved": "7%"}, "dielectric constant κ": {"bar": "missed, with an error in a change of 37% (45% among films), against a bar of 15% and 90% for predicting no change", "least_change_taken_as_resolved": "57%"}, "Tauc gap": {"bar": "missed, with an error in a change of 23%, against a bar of 9% and 39% for predicting no change", "least_change_taken_as_resolved": "26%"}, "mean bond length": {"bar": "missed, with an error in a change of 2.7% among films, against a bar of 2% and 22% for predicting no change", "least_change_taken_as_resolved": "4%"}, "mean coordination number": {"bar": "missed, with an error in a change of 13% (15% among films), against a bar of 10% and 69% for predicting no change", "least_change_taken_as_resolved": "17%"}}}, "atoms_in_the_cell": {"Al": 10, "Hf": 10, "O": 64, "Ta": 8, "Y": 6}, "density_g_per_cm3": 6.878, "mean_coordination": 5.794, "mean_bond_length_angstrom": 2.046, "formation_energy_ev_per_atom": -3.447, "static_dielectric_constant": 16.948, "refractive_index": 1.987, "tauc_gap_ev": 5.095, "electronic_dielectric_constant": 3.832, "hse06_gap_between_levels_at_gamma_ev": 4.861, "failures": ["It gave no elastic constants. They came out unstable, which this method's noise can cause."], "structure_from_the_learned_potential": {"cubic_cell_side_angstrom": 10.716, "positions_angstrom": {"Al": [[0.73, 10.566, 8.387], [8.779, 4.104, 4.026], [4.922, 7.111, 6.685], [5.674, 1.054, 3.594], [4.433, 7.937, 0.984], [5.383, 1.452, 6.687], [2.441, 1.667, 6.589], [5.905, 3.458, 2.449], [7.476, 7.559, 8.555], [8.582, 6.361, 5.881]], "Hf": [[9.731, 0.859, 5.735], [0.512, 3.786, 1.552], [7.889, 8.033, 0.862], [3.437, 3.85, 4.148], [6.283, 0.132, 0.967], [6.092, 6.201, 3.63], [0.806, 6.714, 4.067], [0.241, 7.021, 0.503], [1.036, 4.42, 9.073], [4.126, 4.293, 7.37]], "O": [[3.023, 8.777, 1.884], [3.817, 0.671, 7.228], [5.194, 5.849, 8.12], [2.112, 0.165, 9.475], [4.917, 8.515, 5.278], [1.752, 3.355, 10.618], [4.429, 3.798, 9.358], [4.678, 5.621, 5.638], [2.173, 3.112, 2.671], [7.464, 4.349, 9.222], [10.156, 4.066, 7.904], [3.453, 7.874, 7.407], [2.29, 2.847, 7.96], [0.722, 8.881, 10.59], [4.303, 6.291, 0.299], [6.144, 2.943, 7.341], [2.968, 10.694, 3.96], [1.883, 5.054, 4.567], [9.118, 6.881, 10.514], [5.974, 8.842, 0.66], [0.99, 6.018, 2.15], [2.336, 5.23, 7.549], [0.64, 10.25, 2.004], [0.909, 8.963, 7.779], [10.2, 8.279, 4.417], [7.629, 0.907, 10.273], [10.687, 5.068, 0.004], [0.273, 0.198, 4.286], [9.733, 5.513, 4.743], [8.302, 10.001, 1.665], [6.199, 4.157, 0.8], [8.838, 10.087, 6.884], [1.804, 2.289, 4.985], [4.044, 2.844, 5.924], [3.53, 8.775, 10.283], [6.698, 1.743, 2.235], [6.113, 8.209, 7.548], [6.071, 0.742, 5.238], [5.32, 10.258, 2.81], [9.523, 2.784, 5.03], [4.705, 4.836, 2.951], [4.882, 7.574, 2.775], [8.627, 1.791, 7.478], [6.778, 6.732, 9.988], [7.321, 7.204, 4.946], [6.355, 0.19, 7.746], [1.237, 6.55, 9.321], [7.91, 9.072, 9.428], [8.53, 10.466, 4.327], [9.489, 4.317, 2.442], [7.304, 6.565, 2.05], [4.647, 2.411, 3.311], [2.349, 7.953, 4.322], [10.001, 0.255, 9.281], [0.77, 0.866, 6.925], [4.892, 0.52, 10.334], [7.892, 4.724, 6.189], [2.576, 0.89, 1.314], [0.028, 1.917, 2.332], [7.069, 4.258, 3.597], [8.646, 7.066, 7.425], [9.784, 8.035, 1.936], [9.667, 2.939, 0.221], [0.655, 6.6, 6.227]], "Ta": [[1.654, 7.3, 7.615], [3.81, 8.977, 3.779], [1.646, 1.216, 3.124], [8.132, 0.075, 8.599], [9.846, 9.595, 3.188], [2.164, 9.843, 0.508], [7.956, 3.577, 7.634], [5.494, 5.28, 10.066]], "Y": [[0.479, 4.113, 5.927], [9.627, 0.941, 0.634], [7.021, 9.385, 5.706], [4.517, 9.703, 8.557], [8.441, 4.739, 0.506], [3.279, 2.002, 9.996]]}}, "structure_relaxed_by_dft": {"cubic_cell_side_angstrom": 10.69, "positions_angstrom": {"Al": [[0.73, 10.538, 8.359], [8.76, 4.087, 4.008], [4.92, 7.089, 6.675], [5.672, 1.054, 3.595], [4.415, 7.912, 0.987], [5.371, 1.454, 6.688], [2.432, 1.663, 6.57], [5.888, 3.449, 2.44], [7.487, 7.533, 8.549], [8.581, 6.353, 5.863]], "Hf": [[9.691, 0.85, 5.724], [0.54, 3.798, 1.55], [7.875, 8.005, 0.857], [3.442, 3.856, 4.141], [6.282, 0.126, 0.976], [6.089, 6.179, 3.622], [0.788, 6.698, 4.043], [0.25, 7.016, 0.486], [1.015, 4.397, 9.055], [4.117, 4.279, 7.348]], "O": [[3.024, 8.766, 1.882], [3.807, 0.673, 7.222], [5.171, 5.842, 8.104], [2.119, 0.16, 9.433], [4.905, 8.473, 5.281], [1.765, 3.361, 10.599], [4.403, 3.791, 9.329], [4.658, 5.593, 5.628], [2.188, 3.116, 2.659], [7.42, 4.355, 9.192], [10.086, 4.055, 7.882], [3.446, 7.848, 7.389], [2.25, 2.838, 7.942], [0.698, 8.885, 10.55], [4.281, 6.264, 0.317], [6.113, 2.951, 7.324], [2.955, 10.671, 3.948], [1.862, 5.036, 4.536], [9.101, 6.871, 10.461], [5.957, 8.821, 0.67], [1.012, 6.002, 2.131], [2.301, 5.208, 7.518], [0.654, 10.218, 2.015], [0.896, 8.933, 7.76], [10.153, 8.257, 4.419], [7.616, 0.917, 10.258], [10.657, 5.063, 0.004], [0.261, 0.207, 4.277], [9.708, 5.496, 4.713], [8.289, 9.974, 1.662], [6.186, 4.134, 0.798], [8.815, 10.042, 6.873], [1.796, 2.284, 4.963], [4.011, 2.823, 5.916], [3.516, 8.737, 10.255], [6.691, 1.737, 2.238], [6.122, 8.175, 7.534], [6.062, 0.754, 5.24], [5.324, 10.218, 2.837], [9.497, 2.774, 5.018], [4.699, 4.831, 2.934], [4.87, 7.546, 2.769], [8.575, 1.778, 7.443], [6.759, 6.728, 9.979], [7.312, 7.194, 4.939], [6.33, 0.185, 7.736], [1.235, 6.529, 9.299], [7.892, 9.051, 9.416], [8.498, 10.453, 4.315], [9.466, 4.3, 2.425], [7.296, 6.538, 2.048], [4.634, 2.402, 3.31], [2.337, 7.928, 4.311], [9.98, 0.273, 9.244], [0.762, 0.864, 6.9], [4.876, 0.507, 10.325], [7.857, 4.723, 6.155], [2.554, 0.9, 1.298], [0.029, 1.93, 2.324], [7.049, 4.24, 3.595], [8.659, 7.018, 7.428], [9.774, 8.005, 1.928], [9.671, 2.936, 0.172], [0.631, 6.578, 6.194]], "Ta": [[1.647, 7.27, 7.584], [3.811, 8.95, 3.774], [1.645, 1.223, 3.128], [8.108, 0.082, 8.582], [9.819, 9.575, 3.177], [2.16, 9.825, 0.497], [7.953, 3.59, 7.609], [5.479, 5.267, 10.043]], "Y": [[0.49, 4.103, 5.915], [9.626, 0.95, 0.627], [6.996, 9.37, 5.691], [4.508, 9.668, 8.544], [8.432, 4.72, 0.489], [3.279, 1.995, 9.972]]}}, "run_times": ["melt and quench on the learned potential PET-MAD-S 1.6 (with VASP's single points, to correct its pressure), 6 runs (98 to 104 atoms): 5,752 to 6,627 s each on 4 vCPUs (AMD EPYC).", "r²SCAN+rVV10 relaxation in VASP, 6 runs (98 to 104 atoms): 399 to 841 s each on 16 vCPUs (AMD EPYC, Intel Xeon).", "r²SCAN response to a field in VASP, 4 runs (98 to 104 atoms): 1,575 to 1,938 s each on 16 vCPUs (AMD EPYC).", "r²SCAN+rVV10 force constants in VASP, 4 runs (98 to 104 atoms): 710 to 1,084 s each on 16 vCPUs (AMD EPYC).", "r²SCAN+rVV10 elastic constants in VASP, 5 runs (98 to 104 atoms): 1,035 to 1,291 s each on 16 vCPUs (AMD EPYC).", "HSE06 levels in VASP, 4 runs (98 to 104 atoms): 269 to 361 s each on 16 vCPUs (AMD EPYC, Intel Xeon).", "r²SCAN optical spectrum in VASP, 4 runs (98 to 104 atoms): 547 to 1,078 s each on 16 vCPUs (AMD EPYC, Intel Xeon).", "r²SCAN+rVV10 elastic constants in VASP, with no result: 1,054 s on 16 vCPUs (AMD EPYC)."]}